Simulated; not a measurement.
{"step": "Ru(tmm)(CO)3* + O* → Ru(CO)3* + CH2C(CH2)CH2O*", "abbreviations": {"tmm": "trimethylenemethane, C4H6"}, "face": "Ru(0001)", "about": "Part of a network of reactions for the thermal atomic layer deposition of Ru on itself. The slab was cut from the crystal at rev-vdW-DF2's lattice (a = 2.711, c = 4.276 Å), and is 6.4 Å thick, with its lowest 50% of atoms held. In rev-vdW-DF2's tests of this slab with Cl, CO and an adatom, a finer k-mesh than the energies' moved an energy of adsorption by up to 0.01 eV (0.5%), a wider cell (where the site was the same) by 0.01 eV (0.6%), and more held layers by 0.07 eV (3.3%), where the percentages are of those energies' mean size.", "method": "Plane-wave PAW DFT in our DFT code. rev-vdW-DF2 made the structures and vibrations, from starts that learned potentials proposed, and r²SCAN+rVV10, optB88-vdW and RPBE are single points on those structures. optB88-vdW is close kin to rev-vdW-DF2, so their agreement shows little, and RPBE has no dispersion, so it binds large fragments too weakly. A star marks what is adsorbed. Each fragment is alone in its cell on a clean face, where a film that grows is crowded and rough. Energies are electronic, with no zero-point energy unless they say so. The slab is Ru100, with its lowest 50 atoms held, in a cell of 1.59 nm² by 25 Å, with a dipole correction. Its k-mesh is 2×2 shifted for structures and 3×3 shifted for energies, which are extrapolated from a Gaussian smearing of 0.2 eV. Each energy had a search for lower electronic states. rev-vdW-DF2's also tested for a magnet, and the other methods have spin only where it found one. Wavenumbers are with the slab held still, so by the reduced mass the stretch of a bond to one of its atoms is too low, by up to about half where that atom is much the lighter. Reactants and products are each at their lowest found, and apart, from runs that aren't among those timed here. For a metal complex that any cycle doses, a whole silane, H2, O2, O3 and N2O, that is only among the forms in which it lands from the gas. Atoms count as bonded within 1.22 times the sum of their covalent radii plus 0.1 Å, and hollows of different stacking aren't told apart.", "search": "The learned potential PET-MAD began 64 scans, and refined the lowest. Another learned potential climbed from 32 copies of the lowest tops. DFT tried 2 of the lowest paths, and a lower one may exist. Moves between sites and conformers are taken to be faster than the step. One calculator jumped between all these structures, which is the likely cause of any warning on its trajectory's energy.", "known_errors": ["Against 15 barriers of small molecules on Ru, Rh, Ir and NiAl, derived from measurements (three are those of functionals that match molecular beams, one of them RPBE), the mean absolute error was 0.41 eV (46% of the mean size) in rev-vdW-DF2, 0.50 (55%) in r²SCAN+rVV10, 0.35 (39%) in optB88-vdW and 0.16 (18%) in RPBE. On average rev-vdW-DF2 put the 7 from the gas 0.56 eV (77%) too low, the 5 splittings on the surface 0.29 eV (31%) too low and the 3 recombinations 0.28 eV (22%) too high. In rev-vdW-DF2, 29 differences between them of over 0.2 eV (0.87 on average) were 58% off, and 86% had the right sign. So rev-vdW-DF2 missed our pass mark (0.2 eV and 25%, with differences under 50% off and 85% right in sign). RPBE met it. Trends between faces are barely tested. No measured case had a halogen, a precursor or a large ligand, or was on Mo or a silicide.", "In all 26 whole reactions that were checked against tabulated enthalpies (of metal halides, carbonyls and RuO₄), all four methods put the way from the gaseous precursor to the film too far uphill, by a mean 1.6 to 1.9 eV a molecule (47% to 57% of the mean size). Their spread doesn't show this error, and how it's shared among the steps is unknown.", "A random 162 steps were searched again on PET-MAD alone, about three times as hard and from another seed. In rev-vdW-DF2 its top was over 0.1 eV lower (about 14% of a typical barrier) in 24, and that much higher in 11. Only 10 of the lower ones were converged saddles that lead to the products, and those were at most 0.5 eV lower.", "As a test of the program alone, VASP made r²SCAN+rVV10 single points on the same structures for 1099 steps of smaller fragments without spin. Its barriers differed from our DFT code's by a mean 0.004 eV (0.6% of their mean size), and by at most 0.03."], "outcome": "The top is a saddle that was converged on DFT's forces, with a negative curvature along its mode. DFT relaxations from its two sides gave the structures before and after it. Those could stop at 0.05 eV/Å, so either may be a shelf and no true minimum. It's the highest point of a path of several stages, not all of which DFT followed.", "top_above_the_reactants_eV": {"rev-vdW-DF2": 1.81, "r²SCAN+rVV10": 1.98, "optB88-vdW": 1.85, "RPBE": 2.05, "range": "0.24 eV, 12% of their mean size (0.17 eV without RPBE)"}, "reaction_energy_eV": {"rev-vdW-DF2": 0.05, "r²SCAN+rVV10": 0.1, "optB88-vdW": 0.17, "RPBE": 0.29, "range": "0.24 eV, 157% of their mean size (0.12 eV without RPBE)", "signs": "agree"}, "rates": {"about": "By transition-state theory, at kT/h over the highest in free energy of the top and the two sides, with no tunnelling, diffusion or count of equivalent paths. Where two fragments meet, a constant is per site, and is to be multiplied by both coverages. The adsorbate's atoms vibrate harmonically on a rigid slab, with imaginary modes and those under 50 cm⁻¹ raised to that, which understates the entropy of what is loosely bound.", "°C": [200, 300, 400], "forward": {"rev-vdW-DF2_zero_point_change_to_the_top_eV": -0.06, "rev-vdW-DF2_prefactor_over_the_top_at_300_°C_per_s": "7.3e+12", "log10_rate_constant_per_s": {"rev-vdW-DF2": [-5.8, -2.5, -0.2], "r²SCAN+rVV10": [-7.6, -4.0, -1.4], "optB88-vdW": [-6.2, -2.8, -0.4], "RPBE": [-8.3, -4.6, -2.0], "range": [2.5, 2.1, 1.8], "range_without_RPBE": [1.8, 1.5, 1.2]}}, "backward": {"rev-vdW-DF2_zero_point_change_to_the_top_eV": -0.04, "rev-vdW-DF2_prefactor_over_the_top_at_300_°C_per_s": "3.2e+13", "log10_rate_constant_per_s": {"rev-vdW-DF2": [-5.0, -1.7, 0.6], "r²SCAN+rVV10": [-6.2, -2.7, -0.3], "optB88-vdW": [-4.0, -0.9, 1.3], "RPBE": [-4.9, -1.6, 0.7], "range": [2.2, 1.8, 1.6], "range_without_RPBE": [2.2, 1.8, 1.6]}}}, "in_rev-vdW-DF2": {"apart": {"Ru(tmm)(CO)3*": "Ru to 3 Ru; C to 3 Ru; H to 1 Ru; C to 1 Ru (×2)", "O*": "O to 3 Ru", "Ru(CO)3*": "Ru to 3 Ru; C to 3 Ru; C to 1 Ru (×2)", "CH2C(CH2)CH2O*": "C to 3 Ru (×2); C to 1 Ru; O to 2 Ru"}, "along_the_path": {"before": {"eV_against_the_top_on_the_structures_mesh": -1.9, "parting_Ru1–C2_Å": 2.18, "forming_C2–O18_Å": 3.56, "bonded": "Ru to 3 Ru; C to 1 Ru; C to 2 Ru (×2); C to 3 Ru (×2); H to 1 Ru; O to 1 Ru (×2); O to 3 Ru"}, "top": {"eV_against_the_top_on_the_structures_mesh": 0.0, "parting_Ru1–C2_Å": 2.96, "forming_C2–O18_Å": 1.95, "bonded": "Ru to 3 Ru; C to 1 Ru (×2); C to 2 Ru (×3); O to 1 Ru (×2); O to 2 Ru"}, "after": {"eV_against_the_top_on_the_structures_mesh": -0.63, "parting_Ru1–C2_Å": 2.94, "forming_C2–O18_Å": 1.43, "bonded": "Ru to 3 Ru; C to 1 Ru (×2); C to 2 Ru (×3); O to 1 Ru (×2); O to 2 Ru"}}, "at_the_top": {"bonds_to_the_slab_Å": {"Ru1–Ru(s)": [2.69, 2.77, 2.79], "C5–Ru(s)": [2.41], "C6–Ru(s)": [2.15], "C9–Ru(s)": [2.17, 2.53], "C12–Ru(s)": [2.07, 2.33], "O13–Ru(s)": [2.18], "C14–Ru(s)": [2.08, 2.29], "O15–Ru(s)": [2.22], "O18–Ru(s)": [2.03, 2.07]}, "own_bonds_Å": {"C2–C5": 1.43, "C5–C6": 1.47, "C5–C9": 1.46, "Ru1–C12": 1.94, "C12–O13": 1.25, "Ru1–C14": 1.95, "C14–O15": 1.24, "Ru1–C16": 1.9, "C16–O17": 1.16}, "bader_charge_e": -1.84, "bader_charges_e": {"Ru1": 0.54, "C2": 0.09, "C5": -0.05, "C6": -0.17, "C9": -0.22, "C12": 0.46, "O13": -1.08, "C14": 0.51, "O15": -1.07, "C16": 0.88, "O17": -1.1, "O18": -0.82}, "work_function_eV": {"clean": 5.29, "with_it": 5.15}, "d_band_centre_of_the_bonded_atoms_when_clean_eV": -1.46, "largest_move_of_a_slab_atom_Å": 0.15, "wavenumbers_cm-1": "486i 50 54 75 87 98 113 124 140 148 151 238 256 285 300 326 335 360 361 381 384 413 432 454 463 465 477 492 551 587 619 692 771 817 928 952 974 990 1031 1037 1246 1265 1360 1383 1402 1439 1481 1964 2622 2770 2951 3008 3022 3085", "structure_Å": "Ru1 0.00 0.00 2.32; C2 -2.91 -0.20 2.83; H3 -1.88 -0.37 3.22; H4 -3.48 0.49 3.45; C5 -3.59 -1.32 2.26; C6 -5.05 -1.30 2.15; H7 -5.51 -0.39 2.56; H8 -5.54 -2.20 2.56; C9 -2.91 -2.59 1.97; H10 -3.61 -3.47 2.07; H11 -1.97 -2.81 2.50; C12 1.36 -1.24 1.72; O13 2.45 -1.69 2.15; C14 0.56 1.78 1.75; O15 0.46 2.93 2.20; C16 0.62 0.19 4.10; O17 1.06 0.35 5.16; O18 -2.65 1.23 1.53; Ru(s) 0.19 -1.58 0.06; Ru(s) -1.25 0.81 0.07; Ru(s) 1.52 0.88 0.14; Ru(s) -2.55 -1.55 0.10; Ru(s) -5.28 -1.49 0.02; Ru(s) -3.88 -3.88 0.02; Ru(s) 2.92 -1.55 0.02; Ru(s) 0.19 3.24 0.02; Ru(s) -3.89 0.86 -0.04"}}, "notes": ["Whatever has over nine atoms other than H is in a wider cell than the rest. Each energy is taken against its own cell's clean slab."], "notes_on_the_results": {"doubts": ["Ru(CO)3* has a ligand that touches its Ru only by another atom than the usual C, which is 2.60 Å away."]}, "run_times": ["a search for a fragment's poses with the learned potential PET-MAD (117 atoms): 906 s on 16 vCPUs (AMD EPYC).", "a search for a step's saddles with the learned potential PET-MAD (118 atoms): 4,694 s on 16 vCPUs (AMD EPYC).", "rev-vdW-DF2 search for a saddle and its ends in our DFT code, with the learned potential PET-MAD choosing the steps (118 atoms): 10,852 s on 16 vCPUs (AMD EPYC).", "rev-vdW-DF2 relaxation of a slab in our DFT code (100 atoms): 82 s on 16 vCPUs (AMD EPYC).", "rev-vdW-DF2 single point on a slab in our DFT code, with a search for lower electronic states, 2 runs (100 atoms): 47 to 779 s each on 16 vCPUs (AMD EPYC).", "r²SCAN+rVV10 single point on a slab in our DFT code, with a search for lower electronic states, 2 runs (100 to 118 atoms): 266 to 493 s each on 16 vCPUs (AMD EPYC).", "optB88-vdW single point on a slab in our DFT code, with a search for lower electronic states, 2 runs (100 to 118 atoms): 78 to 205 s each on 16 vCPUs (AMD EPYC).", "RPBE single point on a slab in our DFT code, with a search for lower electronic states, 2 runs (100 to 118 atoms): 54 to 121 s each on 16 vCPUs (AMD EPYC).", "searches for saddles and their ends with a learned potential, and not DFT (118 atoms): 39 s on one shared H100.", "a run of our DFT code that needed more memory (118 atoms): 1,307 s on 16 vCPUs (AMD EPYC).", "rev-vdW-DF2 single point on a slab in our DFT code, with a search for lower electronic states (118 atoms): 656 s on 32 vCPUs (AMD EPYC).", "rev-vdW-DF2 force constants of an adsorbate by finite differences in our DFT code, 3 runs (118 atoms): 1,389 to 1,860 s each on 16 vCPUs (AMD EPYC)."]}